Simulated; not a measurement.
{"formula": "KLiRuF6", "space_group": "P312", "property": "band gap", "method": {"name": "HSE06, without phonons or spin–orbit coupling", "program": "dft", "known_error": "In our one test on a magnet of a 4d or 5d metal HSE06's gap was about 2 eV wider than the measured one, and in 44 magnetic insulators of 3d metals it missed by 0.7 eV on average."}, "notes": ["HSE06's band edges were sought on its k-mesh, at points where the ground state's bands lie at or near their edges, and where its own levels pointed to a narrower gap. So a place that symmetry doesn't fix is usually taken from those bands, and is only rough.", "Excitations within a partly filled d shell can absorb light far below this gap.", "Coordinates of k are in the reciprocal axes of the conventional cell.", "The remaining notes are on the crystal's structure and ground state.", "r²SCAN can choose the wrong magnetic order, or give one to a crystal that really has none."], "caution": "The crystal's structure or ground state is in some doubt; see the notes after the results.", "structure": {"cell": {"a": 5.243, "c": 5.748}, "sites": [["K", "1a", 0, 0, 0], ["Li", "1d", "1/3", "2/3", 0.5], ["Ru", "1f", "2/3", "1/3", 0.5], ["F", "6l", 0.373, 0.014, 0.6844]], "relaxed_in": "r²SCAN", "starting_structure": "a calculated one from the Alexandria database"}, "values": {"band_gap_eV": 2.53, "gap_type": "direct", "valence_top_at": "near k = (0.33, 0.33, 0.45)", "conduction_bottom_at": "near k = (0.33, 0.33, 0.45)", "least_direct_gap_eV": 2.53}, "ground_state": {"method": "r²SCAN", "program": "dft", "energy_above_hull_meV_per_atom": 20, "band_gap_eV": 0.69, "magnetic_order": "ferromagnetic", "kind_of_order_is_decided_in_this_method": false}, "notes_on_the_results": {"notes": ["Both edges belong to the minority spin.", "The remaining notes are on the crystal's structure and ground state.", "The magnetic order is undecided, since the lowest states are too close to rank with confidence.", "The ground state leaves out spin–orbit coupling, which is strong on Ru, and can change or remove the moments, and with them the order and any gap."]}, "run_times": {"this_property": ["HSE06 single point with band energies (9 atoms, 4×4×4 k-mesh, bands at 3 k-points, spin-polarised): 26 s on 16 vCPUs (Intel Xeon)."]}}